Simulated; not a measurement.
{"formula": "Ba3Cr2MoO9", "space_group": "P6_3/mmc", "property": "band gap", "method": {"name": "HSE06, without phonons or spin–orbit coupling", "program": "dft", "known_error": "In our tests on 44 magnetic insulators of 3d metals, HSE06 missed the measured gap, mostly an edge of absorption, by 0.7 eV on average, and was usually too wide."}, "notes": ["Whether the gap is direct is judged in the zone of the magnetic cell, which is twice as large as the crystal's primitive cell and folds its bands.", "The remaining notes are on the crystal's structure and ground state.", "r²SCAN+U can choose the wrong magnetic order, or give one to a crystal that really has none."], "structure": {"cell": {"a": 5.702, "c": 13.992}, "sites": [["Ba", "2b", 0, 0, 0.25], ["Ba", "4f", "1/3", "2/3", 0.1007], ["Cr", "4f", "1/3", "2/3", 0.6597], ["Mo", "2a", 0, 0, 0], ["O", "6h", 0.5162, 0.0324, 0.25], ["O", "12k", 0.1608, 0.3216, 0.5783]], "relaxed_in": "r²SCAN+U (U = 1 eV on Cr and 2.7 eV on Mo)", "starting_structure": "a calculated one from the Materials Project"}, "values": {"band_gap_eV": 2.48, "gap_type": "indirect", "least_direct_gap_eV": 2.58, "sizes_of_the_largest_moments_within_atomic_spheres_μB": {"Cr": 2.36}}, "ground_state": {"method": "r²SCAN+U", "program": "dft", "energy_above_hull_meV_per_atom": 0, "band_gap_eV": 1.56, "magnetic_order": "antiferromagnetic"}, "run_times": {"this_property": ["HSE06 single point with band energies (60 atoms, 8 k-points, bands at 4 k-points, spin-polarised): 2.5 min on 32 vCPUs (Intel Xeon)."]}}